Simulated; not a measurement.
{"formula": "CsCrH2F6", "space_group": "C2/c", "property": "refractive index and optical absorption", "method": {"name": "r²SCAN+U+rVV10 by independent particles, moved to HSE06's gap, without excitons, local fields, phonons or spin–orbit coupling", "program": "dft", "known_error": "We have no test on magnets, and in our tests on 54 other crystals with direct gaps over 1.2 eV, it missed the refractive index measured below the gap by 3% on average."}, "notes": ["In a magnet one shift for all transitions is crude, and those within an ion's own shell, which colour many such crystals, are missing. Local fields would lower the index and the absorption most for light polarised perpendicular to its layers. In our tests on four layered semiconductors, that index less the one within the layers was 0.2 to 0.6 too high, so a large birefringence may be half the real one, and a small one many times too small or of the wrong sign.", "The onsets share the error of HSE06's gap. In our tests on 44 magnetic insulators of 3d metals, HSE06 missed the measured gap, mostly an edge of absorption, by 0.7 eV on average, and was usually too wide.", "Coordinates of k are in the reciprocal axes of the conventional cell.", "The remaining notes are on the crystal's structure and ground state.", "In our tests on five chlorides and bromides, the gap in r²SCAN with a U was up to 1.5 eV too narrow. We have tested no fluoride, whose gap may be several eV too narrow.", "r²SCAN+U+rVV10 can choose the wrong magnetic order, or give one to a crystal that really has none."], "caution": "The crystal's structure or ground state is in some doubt; see the notes after the results.", "structure": {"cell": {"a": 9.438, "b": 10.636, "c": 5.503, "beta": 97.04}, "sites": [["Cs", "4e", 0, 0.1506, 0.25], ["Cr", "4e", 0, 0.5639, 0.25], ["H", "8f", 0.1515, 0.1861, 0.8085], ["F", "8f", 0.0999, 0.4344, 0.4596], ["F", "8f", 0.1272, 0.3133, 0.8908], ["F", "8f", 0.1516, 0.0992, 0.7559]], "relaxed_in": "r²SCAN+U+rVV10 (U = 1 eV on Cr)", "starting_structure": "a calculated one from the Alexandria database"}, "values": {"refractive_index_at_long_wavelengths": 1.47, "electronic_permittivity": 2.17, "refractive_index_at_589_nm": 1.48, "refractive_index_at_589_nm_by_polarisation": {"along a": 1.45, "perpendicular to the ab plane": 1.49, "along b": 1.5}, "birefringence_at_long_wavelengths": 0.051, "birefringence_at_589_nm": 0.053, "abbe_number": 76, "onset_of_direct_absorption_at_1_per_μm_eV": 5.62, "onset_above_band_gap_eV": 0.33, "onset_of_direct_absorption_at_10_per_μm_eV": 8.42, "direct_absorption_at_589_nm_per_μm": 0, "efficiency_of_an_ideal_solar_cell_0.5_μm_thick_by_direct_absorption_percent": 0.0}, "ground_state": {"method": "r²SCAN+U+rVV10", "program": "dft", "energy_above_hull_meV_per_atom": 41, "magnetic_order": "ferromagnetic", "kind_of_order_is_decided_in_this_method": false}, "notes_on_the_results": {"notes": ["Every transition is moved up by 1.79 eV, which makes the least direct gap 5.32 eV, as in HSE06. The band gap in HSE06 is 5.28 eV, and without phonons nothing is absorbed between the two.", "The transition across r²SCAN+U+rVV10's least direct gap, at a point near k = (0.27, 0, 0.08), is forbidden or nearly so: its Kane energy 2|p|²/m is under 0.01 eV. No transition at that point up to 3.0 eV higher has a mean Kane energy of 1 eV.", "Some polarisation reaches 1 per μm at 5.41 eV, and each has done so by 6.01 eV. But they don't all reach it at once until 7.71 eV.", "Up to 12 eV, the mean ε₂, smoothed by 0.1 eV, has peaks of 1.8 at 9.2 eV, 1.7 at 9.6 eV and 1.2 at 11.5 eV.", "The remaining notes are on the crystal's structure and ground state.", "The magnetic order is undecided, since the lowest states are too close to rank with confidence."]}, "run_times": {"this_property": ["HSE06 single point with band energies (20 atoms, 24 k-points, bands at 5 k-points, spin-polarised): 39 s on 16 vCPUs (Intel Xeon).", "r²SCAN+U+rVV10 single point with independent-particle optics (20 atoms, 168 k-points, 84-point k-mesh for the optics, 140 bands, k·p interpolation between the k-points, spin-polarised): 65 s on 16 vCPUs (Intel Xeon).", "r²SCAN+U+rVV10 single point with independent-particle optics (20 atoms, 168 k-points, 1 k-point for the optics, 45 empty bands, spin-polarised): 46 s on 16 vCPUs (Intel Xeon).", "Together these used 40 vCPU-minutes."]}}